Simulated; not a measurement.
{"formula": "NaGa4", "space_group": "I4/mmm", "property": "plasma frequency and Fermi velocity", "method": {"name": "r²SCAN", "program": "The DFT code and BoltzTraP2 26.3.1", "known_error": "In our tests on 28 metals, its plasma frequencies missed the measured ones by 13% in the median and were mostly too high, most of all in the magnets Fe and FeSn, at 1.7 and 2.6 times the measured."}, "notes": ["BoltzTraP2 interpolated the bands from 525 irreducible k-points. The sums over the Fermi surface are at 300 K, without spin–orbit coupling. The plasma frequency is Drude's, unscreened. All electrons are taken to have one mean free path λ, which isn't calculated. Correlations that make electrons heavier are left out."], "values": {"plasma_frequency_eV": 5.55, "rms_fermi_velocity_1e5_m_per_s": 11.4, "resistivity_times_mean_free_path_1e-16_ohm_m2": 18.9, "lowest_plasma_frequency_eV": 2.9, "highest_plasma_frequency_eV": 6.48, "resistivity_times_mean_free_path_along_best_axis_1e-16_ohm_m2": 14.0, "resistivity_times_mean_free_path_along_worst_axis_1e-16_ohm_m2": 61.3}, "structure": {"cell": {"a": 4.193, "c": 11.146}, "sites": [["Na", "2a", 0, 0, 0], ["Ga", "4d", 0, 0.5, 0.25], ["Ga", "4e", 0, 0, 0.3892]], "relaxed_in": "r²SCAN", "starting_structure": "a measured one from the Crystallography Open Database"}, "ground_state": {"method": "r²SCAN", "program": "dft", "energy_above_hull_meV_per_atom": 0, "magnetic_order": "none"}, "notes_on_the_results": {"notes": ["The plasma frequency is 6.48 eV in the ab plane and 2.90 along c, with a root mean square of 5.55.", "The resistivity times λ is 14.0 × 10⁻¹⁶ Ω m² in the ab plane and 61.3 along c, with a harmonic mean of 18.9."]}, "run_times": {"this_property": ["r²SCAN single point with band energies, 4 runs (5 atoms, 512 k-points): from 8 s (bands at 89 k-points) to 13 s (bands at 320 k-points) on 4 vCPUs (AMD EPYC), summing to 44 s.", "r²SCAN single point with band energies (5 atoms, 512 k-points, bands at 525 k-points): 7 s on 16 vCPUs (AMD EPYC).", "BoltzTraP2, band interpolation and Boltzmann transport, 3 runs (5 atoms, 3 bands): from 7 s (525 irreducible k-points) to 9 s (187 irreducible k-points) on 4 vCPUs (Intel Xeon), summing to 24 s.", "Together these used 6.4 vCPU-minutes."]}}